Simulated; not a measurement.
{"material": "GaN with Y on 41.7% of the cation sites, stress-free", "series": ["GaN with 20 X on cation sites, in a cell of 48 formula units, stress-free: the element X changes", "GaN with n Y on cation sites, in a cell of 48 formula units, stress-free: the number n changes"], "method": "Plane-wave PAW DFT in our DFT code, with static nuclei, in a neutral periodic cell of 48 formula units, Ga28Y20N48. Structures were searched with the learned potential PET-MAD, which also proposed the steps, and relaxed on r²SCAN+rVV10's forces at the k-point (¼, ¼, ¼). Values in r²SCAN, PBEsol and LDA are each relaxed again in that functional, on its own lattice, and HSE06's are single points on the r²SCAN+rVV10 structures. Energies, gaps and charges are taken on four k-points that include Γ, after a search for lower electronic states, which also tries spin in the main method, and in the others if the gap is narrow. A gap is between the last filled and the first empty level there, a defect's included. The smooth cutoff is centred at 570 eV, or 510 eV in HSE06. The cell's size and c/a are free, and it keeps its hexagonal shape. The cations are in one fixed quasi-random arrangement. Coordinations are Hoppe's effective ones, with their weighted bond lengths. The dopants' and vacancies' sites aren't searched again in the reversed state, so it can differ in energy. Uniform reversal is a climbing elastic band on which the columns of atoms along c are held in step. The atoms are otherwise free. A barrier is its top over the starting state. That top wasn't tested for a second unstable direction, so a lower way may lie beside it. The polarisation is half the charge that a reversal moves along c, by Berry phases. Those phases, and the images' and the reversed state's energies, are at (¼, ¼, ¼). The steepest slope is the field along c at which the band's own path would run downhill throughout. Nothing is relaxed in a field, so it only estimates the intrinsic coercive field. Real films switch by nuclei and moving walls, at lower fields. The free path holds no atoms, and its barrier depends on the cell's size. It was searched with PET-MAD, on which its way between the saddles rests. The other methods have only the saddle that is highest in the main one.", "known_errors": ["The checks against measurements give mean differences, for r²SCAN+rVV10 unless another method is named. Our marks were set beforehand. A value's is in brackets, and changes between compositions or stresses have to be within 50% of their size, with 80% going the right way.", "The polarisation, against the remanent one of AlScN, AlBN, AlYN, AlGdN, GaScN and ZnMgO films: 7% off on 15 values (mark 10%); the changes are 37% off; 6 of 6 go the right way. This met our marks.", "The steepest slope of a uniform reversal's energy against its polarisation, in stress-free cells, against alloy films' coercive fields: 4.0 times as large on 9 values (mark 50%). This missed our marks. In clamped AlScN it's 6 times. Films switch by nuclei and moving walls.", "That slope's relative changes, against those of coercive fields: the changes are 39% off; 12 of 14 go the right way. This met our marks.", "Barriers have no measured values. Other dopants weren't checked, nor the effects of vacancies.", "VASP's r²SCAN+rVV10 differs by 1% on 6 barriers (of 228 meV per formula unit on average).", "In undoped crystals, on 24 barriers (of 409 meV per formula unit on average), the differences from the RPA are 3% for r²SCAN+rVV10, 4% for r²SCAN, 8% for PBEsol, 4% for LDA and 2% for HSE06.", "The free path is searched twice, the second time harder, and the lower sound one is kept. ", "Our DFT code warns that the Berry phases' mesh is coarse, but 2×2×4 k-points changed 7 polarisations by 0.2% at most.", "Another quasi-random arrangement of the dopants changed 12 uniform barriers by 4% on average, and 19 meV per formula unit at most."], "starting_state": {"r²SCAN+rVV10": {"a_A": 3.459, "c_A": 5.321, "c_over_a": 1.538, "mean_u": 0.3935, "least_and_most_buckling_of_a_column_A": [0.31, 0.76], "volume_per_cation_site_A3": 27.57, "by_element": {"Ga": {"coordination": 3.9, "bond_A": 1.981, "bader_charge_e": 1.6}, "Y": {"coordination": 4.0, "bond_A": 2.235, "bader_charge_e": 1.97}, "N": {"coordination": 3.6, "bond_A": 2.048, "bader_charge_e": -1.75}}}, "gap_eV": {"r²SCAN+rVV10": 2.11, "HSE06": 2.91}}, "uniform_reversal": {"by the layered hexagonal structure": {"motion": "Each buckled layer flattens, and buckles the other way.", "barrier_meV_per_formula_unit": {"r²SCAN+rVV10": 179.5, "r²SCAN": 184.6, "PBEsol": 160.5, "LDA": 165.8, "HSE06": 182.3}, "polarisation_uC_per_cm2": {"r²SCAN+rVV10": 99.4, "r²SCAN": 99.7, "PBEsol": 99.7, "LDA": 101.1}, "steepest_slope_as_a_field_there_and_back_MV_per_cm": {"r²SCAN+rVV10": [17.6, 20.0], "r²SCAN": [17.9, 20.9], "PBEsol": [15.7, 18.0], "LDA": [16.3, 18.9]}, "reversed_state's_energy_meV_per_formula_unit": {"r²SCAN+rVV10": -9.3, "r²SCAN": -8.1, "PBEsol": -8.4, "LDA": -10.0}, "r²SCAN+rVV10": {"anions'_mean_travel_against_the_cations_A": 1.128, "effective_charge_of_an_anion_over_that_travel_e": -3.03, "images": {"charge_switched_uC_per_cm2": [0.0, 3.3, 9.2, 19.0, 36.8, 65.5, 100.3, 135.6, 164.0, 180.9, 190.3, 195.7, 198.8], "energy_meV_per_formula_unit": [0.0, 4.0, 16.5, 45.8, 94.7, 152.4, 179.1, 151.8, 93.7, 43.2, 10.7, -4.6, -9.3], "largest_force_left_eV_per_A": 0.06}}, "top": {"r²SCAN+rVV10": {"a_A": 3.618, "c_A": 4.798, "c_over_a": 1.326, "mean_u": 0.5006, "least_and_most_buckling_of_a_column_A": [-0.02, 0.02], "volume_per_cation_site_A3": 27.19, "by_element": {"Ga": {"coordination": 3.7, "bond_A": 1.994, "bader_charge_e": 1.6}, "Y": {"coordination": 4.6, "bond_A": 2.276, "bader_charge_e": 1.99}, "N": {"coordination": 3.6, "bond_A": 2.073, "bader_charge_e": -1.76}}}, "gap_eV": {"r²SCAN+rVV10": 1.59, "HSE06": 2.29}}}}, "lowest_free_path_found": {"search": "PET-MAD relaxed 10 paths, towards 1 reversed state. The one that was kept, by its r²SCAN+rVV10 top, began as the route by the layered hexagonal structure, taken by single columns. It has 14 high summits in PET-MAD, of which r²SCAN+rVV10 refined 1.", "barrier_meV_per_formula_unit": {"r²SCAN+rVV10": 46.7, "r²SCAN": 43.2, "PBEsol": 43.1, "LDA": 46.2, "HSE06": 41.9}, "PET-MAD": {"deepest_well_on_the_way_under_both_polar_states_meV_per_formula_unit": 2}, "r²SCAN+rVV10": {"barrier_eV_per_cell": 2.24, "barrier_over_the_lowest_uniform_one": 0.26, "columns_at_the_top": {"under a fifth of the way": 18, "on their way": 1, "over four fifths of the way": 5}}, "top": {"r²SCAN+rVV10": {"a_A": 3.488, "c_A": 5.311, "c_over_a": 1.523, "mean_u": 0.4466, "least_and_most_buckling_of_a_column_A": [-0.71, 0.78], "volume_per_cation_site_A3": 27.97, "by_element": {"Ga": {"coordination": 3.8, "bond_A": 1.974, "bader_charge_e": 1.59}, "Y": {"coordination": 4.1, "bond_A": 2.247, "bader_charge_e": 1.99}, "N": {"coordination": 3.5, "bond_A": 2.042, "bader_charge_e": -1.76}}}, "gap_eV": {"r²SCAN+rVV10": 1.96, "HSE06": 2.71}}}, "changes": {"from": "GaN, stress-free", "the barrier to uniform reversal by the layered hexagonal structure, in meV per formula unit": {"r²SCAN+rVV10": -310.7, "r²SCAN": -310.8, "PBEsol": -307.6, "LDA": -321.2, "HSE06": -307.4, "methods_agree_on_the_sign": "yes"}, "the barrier on the lowest free path found, in meV per formula unit": {"r²SCAN+rVV10": -79.5, "r²SCAN": -76.8, "PBEsol": -75.4, "LDA": -80.4, "HSE06": -74.5, "methods_agree_on_the_sign": "yes"}, "the polarisation that reverses by the layered hexagonal structure, in μC/cm²": {"r²SCAN+rVV10": -34.8, "r²SCAN": -33.8, "PBEsol": -34.0, "LDA": -35.5, "methods_agree_on_the_sign": "yes"}}, "r²SCAN+rVV10_structure_at_the_top_by_the_layered_hexagonal_structure": {"cell_A": [[10.853, 0.0, 0.0], [0.0, 12.532, 0.0], [0.0, 0.0, 9.597]], "fractional_positions": {"Ga": "0.9992 0.0151 0.9660; 0.1603 0.2416 0.9686; 0.9911 0.0031 0.4765; 0.1609 0.2502 0.4782; 0.9949 0.1729 0.7096; 0.1518 0.4093 0.7166; 0.9909 0.6669 0.2195; 0.1154 0.9098 0.2269; 0.9880 0.4958 0.4787; 0.9854 0.6620 0.7177; 0.1617 0.9320 0.7202; 0.3514 0.1818 0.2293; 0.4963 0.4160 0.2275; 0.5152 0.2530 0.4827; 0.5001 0.7421 0.9577; 0.5236 0.9200 0.2260; 0.4933 0.9104 0.7254; 0.8367 0.2493 0.9761; 0.6819 0.0004 0.5073; 0.8359 0.2490 0.4743; 0.6861 0.1703 0.7231; 0.8366 0.4120 0.7129; 0.6653 0.4970 0.9700; 0.8309 0.8990 0.2321; 0.6758 0.4970 0.4767; 0.8317 0.7417 0.4887; 0.6746 0.6606 0.7191; 0.8521 0.9217 0.7155", "Y": "0.0068 0.1540 0.2336; 0.1566 0.4049 0.2276; 0.9896 0.4906 0.9560; 0.1490 0.7703 0.9681; 0.1410 0.7611 0.4742; 0.3379 0.0017 0.9928; 0.5134 0.2515 0.9786; 0.3416 0.0111 0.4523; 0.3314 0.1734 0.7193; 0.5186 0.4182 0.7187; 0.3287 0.4922 0.9713; 0.3276 0.6752 0.2215; 0.3284 0.4890 0.4744; 0.5124 0.7564 0.4872; 0.3223 0.6707 0.7237; 0.6847 0.9940 0.9479; 0.6690 0.1526 0.2417; 0.8214 0.4163 0.2316; 0.8286 0.7505 0.9507; 0.6627 0.6659 0.2206", "N": "0.9661 0.9861 0.2334; 0.1889 0.2304 0.2456; 0.9941 0.1643 0.4809; 0.1403 0.4093 0.4684; 0.0106 0.0114 0.7115; 0.1460 0.2555 0.7029; 0.9980 0.1714 0.9645; 0.1570 0.3922 0.9758; 0.9922 0.5183 0.2231; 0.1373 0.7534 0.2219; 0.9795 0.6514 0.5018; 0.1509 0.9396 0.4274; 0.9962 0.4913 0.7157; 0.1479 0.7774 0.7198; 0.9972 0.6627 0.9383; 0.1489 0.9457 0.0202; 0.4000 0.0279 0.2221; 0.5006 0.2631 0.2281; 0.3455 0.1901 0.4811; 0.5203 0.4115 0.4806; 0.3238 0.9898 0.7236; 0.5278 0.2410 0.7293; 0.3210 0.1786 0.9684; 0.5124 0.4251 0.9656; 0.3384 0.4919 0.2250; 0.4962 0.7728 0.2239; 0.3230 0.6718 0.4737; 0.5229 0.9322 0.5184; 0.3121 0.4870 0.7215; 0.5135 0.7350 0.7191; 0.3332 0.6774 0.9714; 0.5084 0.8956 0.9325; 0.6827 0.9728 0.2368; 0.8387 0.2457 0.2399; 0.6742 0.1655 0.4812; 0.8317 0.4123 0.4781; 0.6985 0.0139 0.7184; 0.8384 0.2537 0.7106; 0.6925 0.1662 0.9802; 0.8124 0.4042 0.9683; 0.6432 0.4934 0.2296; 0.8447 0.7490 0.2285; 0.6814 0.6551 0.4710; 0.8416 0.9093 0.5042; 0.6946 0.5074 0.7185; 0.8262 0.7483 0.7138; 0.6516 0.6541 0.9691; 0.8676 0.9204 0.9455"}}, "run_times": ["one route's r²SCAN+rVV10 relaxations and elastic bands in our DFT code, with starts and steps from PET-MAD (96 atoms): 1,222 s on 4 vCPUs (AMD EPYC).", "a search for paths with PET-MAD, and its r²SCAN+rVV10 saddles in our DFT code (96 atoms): 3,447 s on 8 vCPUs (AMD EPYC).", "a search for paths with PET-MAD, and its r²SCAN+rVV10 saddles in our DFT code (96 atoms): 5,184 s on 16 vCPUs (AMD EPYC).", "r²SCAN+rVV10 single points in our DFT code, with a search for lower electronic states and Bader charges (96 atoms): 661 s on 16 vCPUs (AMD EPYC).", "the phases, bands and saddle relaxed again in r²SCAN, in our DFT code, with steps from PET-MAD (96 atoms): 1,042 s on 8 vCPUs (AMD EPYC).", "r²SCAN single points in our DFT code, with a search for lower electronic states (96 atoms): 270 s on 16 vCPUs (AMD EPYC).", "the phases, bands and saddle relaxed again in PBEsol, in our DFT code, with steps from PET-MAD (96 atoms): 830 s on 8 vCPUs (AMD EPYC).", "PBEsol single points in our DFT code, with a search for lower electronic states (96 atoms): 66 s on 16 vCPUs (AMD EPYC).", "the phases, bands and saddle relaxed again in LDA, in our DFT code, with steps from PET-MAD (96 atoms): 729 s on 8 vCPUs (AMD EPYC).", "LDA single points in our DFT code, with a search for lower electronic states (96 atoms): 157 s on 16 vCPUs (Intel Xeon).", "HSE06 single points in our DFT code, with a search for lower electronic states (96 atoms): 59 s on one H100.", "r²SCAN+rVV10 single points in our DFT code, with a search for lower electronic states and Berry phases (96 atoms): 496 s on 8 vCPUs (AMD EPYC).", "r²SCAN single points in our DFT code, with a search for lower electronic states and Berry phases (96 atoms): 411 s on 16 vCPUs (AMD EPYC).", "PBEsol single points in our DFT code, with a search for lower electronic states and Berry phases (96 atoms): 112 s on 16 vCPUs (AMD EPYC).", "LDA single points in our DFT code, with a search for lower electronic states and Berry phases (96 atoms): 105 s on 16 vCPUs (AMD EPYC)."]}